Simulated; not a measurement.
{"formula": "NiPd4Au3", "space_group": "I4/mmm", "property": "plasma frequency and Fermi velocity", "method": {"name": "r²SCAN", "program": "The DFT code and BoltzTraP2 26.3.1", "known_error": "In our tests on 28 metals, its plasma frequencies missed the measured ones by 13% in the median and were mostly too high, most of all in the magnets Fe and FeSn, at 1.7 and 2.6 times the measured."}, "notes": ["BoltzTraP2 interpolated the bands from 3554 irreducible k-points. The sums over the Fermi surface are at 300 K, without spin–orbit coupling, averaged over magnetic domains. The plasma frequency is Drude's, unscreened. All electrons are taken to have one mean free path λ, which isn't calculated. Correlations that make electrons heavier are left out.", "These are the figures of the magnetic order that is given, and can change much with that order.", "The remaining notes are on the crystal's structure and ground state.", "r²SCAN can give a metal moments that are too large, or that the real one lacks, and can choose the wrong order."], "caution": "The crystal's structure or ground state is in some doubt; see the notes after the results.", "structure": {"cell": {"a": 3.987, "c": 15.585}, "sites": [["Ni", "2a", 0, 0, 0], ["Pd", "8g", 0, 0.5, 0.1195], ["Au", "2b", 0, 0, 0.5], ["Au", "4e", 0, 0, 0.2505]], "relaxed_in": "r²SCAN", "starting_structure": "a calculated one from the Alexandria database"}, "values": {"plasma_frequency_eV": 5.22, "rms_fermi_velocity_1e5_m_per_s": 5.23, "resistivity_times_mean_free_path_1e-16_ohm_m2": 11.6, "lowest_plasma_frequency_eV": 5.13, "highest_plasma_frequency_eV": 5.27, "resistivity_times_mean_free_path_along_best_axis_1e-16_ohm_m2": 11.1, "resistivity_times_mean_free_path_along_worst_axis_1e-16_ohm_m2": 12.6, "spin_polarisation_of_current_percent": 32}, "ground_state": {"method": "r²SCAN", "program": "dft", "energy_above_hull_meV_per_atom": 38, "magnetic_order": "ferromagnetic", "kind_of_order_is_decided_in_this_method": false}, "notes_on_the_results": {"notes": ["The plasma frequency is 5.27 eV in the ab plane and 5.13 along c, with a root mean square of 5.22.", "The resistivity times λ is 11.1 × 10⁻¹⁶ Ω m² in the ab plane and 12.6 along c, with a harmonic mean of 11.6.", "The mean plasma frequency is 4.25 eV for the majority spin and 3.03 eV for the minority spin, which add in squares. In these sums the two spins have 0.20 and 0.39 states per eV and atom, with root-mean-square velocities of 7.35 and 3.73 × 10⁵ m/s. With one relaxation time, the current's spin polarisation is 32%, in favour of the majority spin.", "The remaining notes are on the crystal's structure and ground state.", "The magnetic order is undecided, since an order that lay near or below parallel spins in rougher runs has no final run on this structure.", "A distortion to a lower symmetry strains the crystal by up to 0.3% and shifts atoms by up to 0.02 Å, which is averaged out in the structure that is given."]}, "run_times": {"this_property": ["r²SCAN single point with band energies, 15 runs (8 atoms, 756 k-points, spin-polarised): from 36 s (bands at 404 k-points) to 76 s (bands at 508 k-points) on 16 vCPUs (AMD EPYC), summing to 14 min.", "BoltzTraP2, band interpolation and Boltzmann transport, 3 runs (8 atoms): from 19 s (16 bands, 164 irreducible k-points) to 33 s (16 bands, 1,214 irreducible k-points) on 4 vCPUs (Intel Xeon), summing to 77 s.", "BoltzTraP2, band interpolation and Boltzmann transport (8 atoms, 16 bands, 3,554 irreducible k-points): 73 s on 32 vCPUs (AMD EPYC).", "Together these used 4.4 vCPU-hours."]}}